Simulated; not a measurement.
{"formula": "BaLa2Ti3O10", "space_group": "Cmcm", "property": "orbital make-up of the electronic states", "method": {"name": "r²SCAN, with Löwdin's projections of the states", "program": "our DFT code", "known_error": "In our tests on 61 crystals, our DFT code and VASP agreed within 0.05 eV on a centre and 1 point on a share nine times in ten, but another choice of orbitals often changes a share by 10 to 60% of itself, and typically moves a centre by 0.1 eV, or by 0.3 for an early metal's d and 0.7 for a metal's p."}, "notes": ["Our DFT code projects the states on free atoms' orbitals, made orthogonal by Löwdin's method, and our own script averages over energy, so counts and shares are approximate.", "A shell's centre is the mean energy of the middle 80% of its filled states, over all its element's atoms, and its marks are the means around their 10% and 90% points. Its count includes its share of the bonds, so a formally empty shell has one too.", "What a shell has below the lowest energy that is counted, as in the 2s bands of N, O and F, is left out, so its count can be short.", "Energies are from the valence-band top, and states are counted down to −12 eV, or −17 for Ba 5p. A shell may have gaps between its marks, so its centre is a mean and needn't be a level. Weight in a distant band can pull a mark far out, and the centre too.", "The shares of the highest filled and the lowest empty state are means over any states that are degenerate with them. Those within 0.3 eV can differ, since a flatter band nearby can outweigh that state.", "The rest of the states lies in shells that aren't named, such as most elements' outer s, or in no orbital, as between the atoms. Most metals' empty p shells aren't projected on, so their neighbours' counts and shares take in part of that weight.", "The empty d shell of Ba is projected on for the shares, and not for the counts.", "The d shells of Ba and La are wide enough to take in part of the neighbours' states, so their weight in the filled states can be too high.", "The f shell of La is empty in the free atom, so its count is mixed in from other states, and its weight in the filled states depends much on the projection.", "These states are calculated without spin–orbit coupling, which would split Ba 5p.", "The remaining notes are on the crystal's structure and ground state.", "The gap in r²SCAN is typically 20 to 30% too narrow, by our tests."], "structure": {"cell": {"a": 3.914, "b": 28.37, "c": 7.679}, "sites": [["Ba", "4c", 0, 0.2589, 0.25], ["La", "4c", 0, 0.4266, 0.25], ["La", "4c", 0, 0.579, 0.25], ["Ti", "4a", 0, 0, 0], ["Ti", "8f", 0, 0.1473, 0.5039], ["O", "4b", 0, 0.5, 0], ["O", "4c", 0, 0.1456, 0.25], ["O", "4c", 0, 0.875, 0.25], ["O", "4c", 0, 0.9865, 0.25], ["O", "8f", 0, 0.0669, 0.0424], ["O", "8f", 0, 0.2081, 0.5433], ["O", "8f", 0, 0.367, 0.0064]], "relaxed_in": "r²SCAN", "starting_structure": "a calculated one from the Materials Project"}, "values": {"filled_shells": {"Ba 5p": {"electrons_per_atom": 5.9, "centre_eV": -10.2, "lower_mark_eV": -10.5, "upper_mark_eV": -9.1}, "La 5d": {"electrons_per_atom": 1.1, "centre_eV": -2.57, "lower_mark_eV": -3.9, "upper_mark_eV": -0.8}, "La 4f": {"electrons_per_atom": 0.2, "centre_eV": -1.45, "lower_mark_eV": -3.3, "upper_mark_eV": -0.3}, "Ti 3d": {"electrons_per_atom": 2.0, "centre_eV": -2.82, "lower_mark_eV": -3.9, "upper_mark_eV": -1.3}, "O 2p": {"electrons_per_atom": 4.9, "centre_eV": -1.92, "lower_mark_eV": -3.7, "upper_mark_eV": -0.4}}, "shares_within_0.3_eV_of_the_valence_band_top_percent": {"O 2p": 94, "La 4f": 1, "La 5d": 1, "Ti 3d": 1, "the rest": 2}, "shares_within_0.3_eV_of_the_conduction_band_bottom_percent": {"Ti 3d": 90, "La 5d": 4, "O 2p": 3, "La 4f": 2}, "shares_of_the_highest_filled_state_percent": {"O 2p": 95, "La 4f": 3, "the rest": 1}, "shares_of_the_lowest_empty_state_percent": {"Ti 3d": 93, "La 5d": 4, "La 4f": 2}}, "ground_state": {"method": "r²SCAN", "program": "our DFT code", "energy_above_hull_meV_per_atom": 0, "magnetic_order": "none"}, "notes_on_the_results": {"notes": ["The highest energy at which Ba 5p holds most of the states is −9.81 eV, and the next band begins 5.25 eV above that.", "The remaining notes are on the crystal's structure and ground state.", "The crystal's relaxation began in space group Cmc2_1 with 32 atoms in the primitive cell, and ended within 0.03 Å of the higher symmetry of space group Cmcm."]}, "run_times": {"this_property": ["Our DFT code, r²SCAN single point with density of states, 2 runs (32 atoms, 196 k-points, 1,568-point k-mesh for the density of states): 4.8 to 7.0 min each on 16 vCPUs (AMD EPYC).", "Of these, the runs added for the analysis of the shells (methods run: r²SCAN) used 1.9 vCPU-hours.", "Of these, the runs added for the analysis of the band edges (methods run: r²SCAN) used 77 vCPU-minutes.", "A calculation may also rest on runs that weren't added for it."]}}